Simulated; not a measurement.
{"series": "On ScF₃(100) at its sixfold site, HL hands one L to one Sc atom, and leaves with one of the surface's halogen atoms", "what_changes": "the ligand L", "about": "These values are gathered from the members' own records, and the series may have further members that aren't given here. A pair of members is compared in the methods that have both. The methods disagree on it if two put it in opposite orders, each by more than any stated margin, and it's otherwise too close to tell if one is within that margin. Signs are counted likewise. A percentage is null where the mean size is within the margin. Agreement between methods doesn't show that they're right.", "quantities": [{"quantity": "the adsorption energy, in eV", "methods_and_checks": ["A model of a step in thermal atomic layer etching. Materials and reagents are varied systematically, so this pair needn't be a known or workable etch. A star marks what is bound to the surface. Each gas is the one written molecule, though some would condense or form dimers, as those of Al and Ga do strongly. Plane-wave PAW DFT on slabs in the DFT code, with no zero-point terms. A learned potential proposed the structures, r²SCAN+rVV10 converged them, and any other method is a single point on those. This sort missed our check against the temperatures at which chlorosilanes begin to exchange Cl for F on fluoride powders, which tests only an order. Over 14 cases, the path's highest point over the free reagent in r²SCAN+rVV10 put 16 of 22 like pairs (73%) in the measured order, where the mark was 75% and chance gives 50%. No other reagent or sort of surface was tested. Si(CH₃)₄, which doesn't react, lay above SiCl₄ on 5 of the 5 fluorides that have both values, where the mark was 5 of 6. No single step's measured barrier was found. RPBE has no dispersion term, so can put a state that dispersion binds, as it does a large adsorbed molecule, far too high. The methods' agreement is therefore also counted without it. A search with twice the effort and another seed led DFT to a highest saddle or a product over 0.1 eV lower in 8 of 28 repeated cases (by up to 1.19 eV), and to another sort of outcome in 3. On bare oxides alone, it found a lower one in 4 of 7. "], "members": [{"member": "Cl", "note": "F* + HCl → Cl* + HF. Its own record lists a doubt.", "r²SCAN+rVV10": -0.4, "HSE06-D3(BJ)": -0.22, "rev-vdW-DF2": -0.24, "RPBE": 0.2, "ωB97M-V": -0.41}, {"member": "acac", "note": "F* + Hacac → acac* + HF. acac is acetylacetonate. Its own record lists a doubt.", "r²SCAN+rVV10": -1.89, "HSE06-D3(BJ)": -1.81, "rev-vdW-DF2": -1.62, "RPBE": -0.73, "ωB97M-V": -1.94}], "agreement": {"margin": 0.03, "all methods but RPBE": {"on_each_member's_sign": {"agree": 2, "disagree": 0}, "on_each_pair's_order": {"agree": 1, "disagree": 0}}, "all methods": {"on_each_member's_sign": {"agree": 1, "disagree": 1}, "on_each_pair's_order": {"agree": 1, "disagree": 0}}, "HSE06-D3(BJ) against r²SCAN+rVV10": {"on_each_member's_sign": {"agree": 2, "disagree": 0}, "on_each_pair's_order": {"agree": 1, "disagree": 0}, "mean_difference": 0.13, "mean_absolute_difference_as_percent_of_the_mean_size": 11.4, "mean_absolute_difference_in_changes_between_members_as_percent_of_their_mean_size": 6.7}, "rev-vdW-DF2 against r²SCAN+rVV10": {"on_each_member's_sign": {"agree": 2, "disagree": 0}, "on_each_pair's_order": {"agree": 1, "disagree": 0}, "mean_difference": 0.215, "mean_absolute_difference_as_percent_of_the_mean_size": 18.8, "mean_absolute_difference_in_changes_between_members_as_percent_of_their_mean_size": 7.4}, "ωB97M-V against r²SCAN+rVV10": {"on_each_member's_sign": {"agree": 2, "disagree": 0}, "on_each_pair's_order": {"agree": 1, "disagree": 0}, "mean_difference": -0.03, "mean_absolute_difference_as_percent_of_the_mean_size": 2.6, "mean_absolute_difference_in_changes_between_members_as_percent_of_their_mean_size": 2.7}, "RPBE against r²SCAN+rVV10": {"on_each_member's_sign": {"agree": 1, "disagree": 1}, "on_each_pair's_order": {"agree": 1, "disagree": 0}, "mean_difference": 0.88, "mean_absolute_difference_as_percent_of_the_mean_size": 76.9, "mean_absolute_difference_in_changes_between_members_as_percent_of_their_mean_size": 37.6}}}, {"quantity": "the reaction energy, in eV", "methods_and_checks": ["A model of a step in thermal atomic layer etching. Materials and reagents are varied systematically, so this pair needn't be a known or workable etch. A star marks what is bound to the surface. Each gas is the one written molecule, though some would condense or form dimers, as those of Al and Ga do strongly. Plane-wave PAW DFT on slabs in the DFT code, with no zero-point terms. A learned potential proposed the structures, r²SCAN+rVV10 converged them, and any other method is a single point on those. This sort missed our check against the temperatures at which chlorosilanes begin to exchange Cl for F on fluoride powders, which tests only an order. Over 14 cases, the path's highest point over the free reagent in r²SCAN+rVV10 put 16 of 22 like pairs (73%) in the measured order, where the mark was 75% and chance gives 50%. No other reagent or sort of surface was tested. Si(CH₃)₄, which doesn't react, lay above SiCl₄ on 5 of the 5 fluorides that have both values, where the mark was 5 of 6. No single step's measured barrier was found. RPBE has no dispersion term, so can put a state that dispersion binds, as it does a large adsorbed molecule, far too high. The methods' agreement is therefore also counted without it. A search with twice the effort and another seed led DFT to a highest saddle or a product over 0.1 eV lower in 8 of 28 repeated cases (by up to 1.19 eV), and to another sort of outcome in 3. On bare oxides alone, it found a lower one in 4 of 7. "], "members": [{"member": "Cl", "note": "F* + HCl → Cl* + HF. The surface after is in the lowest form that was found with the ligand on that atom, and not the path's own. Its own record lists a doubt.", "r²SCAN+rVV10": 0.04, "rev-vdW-DF2": 0.13, "RPBE": 0.32, "HSE06-D3(BJ)": 0.04, "ωB97M-V": -0.02}, {"member": "acac", "note": "F* + Hacac → acac* + HF. acac is acetylacetonate. Its own record lists a doubt.", "r²SCAN+rVV10": -0.86, "HSE06-D3(BJ)": -0.92, "rev-vdW-DF2": -0.71, "RPBE": -0.14, "ωB97M-V": -0.98}], "agreement": {"margin": 0.03, "all methods but RPBE": {"on_each_member's_sign": {"agree": 1, "disagree": 0, "too_close_to_tell": 1}, "on_each_pair's_order": {"agree": 1, "disagree": 0}}, "all methods": {"on_each_member's_sign": {"agree": 1, "disagree": 0, "too_close_to_tell": 1}, "on_each_pair's_order": {"agree": 1, "disagree": 0}}, "rev-vdW-DF2 against r²SCAN+rVV10": {"on_each_member's_sign": {"agree": 2, "disagree": 0}, "on_each_pair's_order": {"agree": 1, "disagree": 0}, "mean_difference": 0.12, "mean_absolute_difference_as_percent_of_the_mean_size": 26.7, "mean_absolute_difference_in_changes_between_members_as_percent_of_their_mean_size": 6.7}, "HSE06-D3(BJ) against r²SCAN+rVV10": {"on_each_member's_sign": {"agree": 2, "disagree": 0}, "on_each_pair's_order": {"agree": 1, "disagree": 0}, "mean_difference": -0.03, "mean_absolute_difference_as_percent_of_the_mean_size": 6.7, "mean_absolute_difference_in_changes_between_members_as_percent_of_their_mean_size": 6.7}, "ωB97M-V against r²SCAN+rVV10": {"on_each_member's_sign": {"agree": 1, "disagree": 0, "too_close_to_tell": 1}, "on_each_pair's_order": {"agree": 1, "disagree": 0}, "mean_difference": -0.09, "mean_absolute_difference_as_percent_of_the_mean_size": 20.0, "mean_absolute_difference_in_changes_between_members_as_percent_of_their_mean_size": 6.7}, "RPBE against r²SCAN+rVV10": {"on_each_member's_sign": {"agree": 2, "disagree": 0}, "on_each_pair's_order": {"agree": 1, "disagree": 0}, "mean_difference": 0.5, "mean_absolute_difference_as_percent_of_the_mean_size": 111.1, "mean_absolute_difference_in_changes_between_members_as_percent_of_their_mean_size": 48.9}}}]}